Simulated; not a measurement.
{"material": "amorphous Hf₇₂Si₂₈ oxide", "family": "amorphous high-κ oxides", "design": {"base": "Hf", "second": "Si", "second_percent": 28, "third": null, "third_percent": 0, "fourth": null, "fourth_percent": 0, "nitrogen": 0}, "nominal_atomic_percent": {"Hf": 24.0, "O": 66.67, "Si": 9.33}, "method": "One cell of this glass, which learned potentials quenched from the melt and DFT then relaxed. One cell's values scatter about the glass's. Springs kept the hot anions from pairing. So fast a quench leaves more disorder than a real glass has, and the composition may really crystallise or unmix. VASP then calculated the cells in r²SCAN+rVV10 at one k-point, without spin. A cell counts as relaxed if no force is over 0.15 eV/Å. A learned potential proposes how the ions follow a strain or a field, and directions in which it slides are pinned. That can leave one cell's modulus a fifth too high. The moduli are Voigt's averages, an upper bound. Neighbours are counted within 1.32 times the cation's usual distance to its three nearest anions, and their means are over the cations. The mean bond length averages each kind of bond's median. The formation energy is from the elements' crystals and molecules, whose runs had their own cutoff and k-meshes, with no correction. The electrons' responses are plain r²SCAN's. The spectrum is of independent electrons on a finer mesh, with the empty bands raised by HSE06's shift. Tauc's line is fitted where α is 30,000 to 200,000 per cm, and no gap is given where it ends well below the cells' lowest transitions. The index is at 633 nm, from ε∞ in a finite field, with that spectrum's dispersion.", "check_against_measurements": {"summary": "Against measurements on dense films and bulk glasses of oxides and oxynitrides, this method's mean error, and its root-mean-square error in a change, were: density 1% low and 5% (45 cases); Young's modulus 18% low and 21% (29 cases); index 1% high and 3% (34 cases); dielectric constant κ 3% low and 37% (76 cases); Tauc gap 13% low and 23% (31 cases, and 1 with no value). Over amorphous materials of all sorts, they were 1% high and 2% for 50 bond lengths, and 1% high and 13% for 53 coordination numbers. No formation energy or thermal conductivity was compared.", "properties": {"density": {"bar": "met", "least_change_taken_as_resolved": "12%"}, "Young's modulus": {"bar": "missed, with an error in a change of 21% (23% among films), against a bar of 11% and 64% for predicting no change", "least_change_taken_as_resolved": "26%"}, "refractive index": {"bar": "missed, with an error in a change of 4.1% among films, against a bar of 3.5% and 19% for predicting no change", "least_change_taken_as_resolved": "7%"}, "dielectric constant κ": {"bar": "missed, with an error in a change of 37% (45% among films), against a bar of 15% and 90% for predicting no change", "least_change_taken_as_resolved": "57%"}, "Tauc gap": {"bar": "missed, with an error in a change of 23%, against a bar of 9% and 39% for predicting no change", "least_change_taken_as_resolved": "26%"}, "mean bond length": {"bar": "missed, with an error in a change of 2.7% among films, against a bar of 2% and 22% for predicting no change", "least_change_taken_as_resolved": "4%"}, "mean coordination number": {"bar": "missed, with an error in a change of 13% (15% among films), against a bar of 10% and 69% for predicting no change", "least_change_taken_as_resolved": "17%"}}}, "atoms_in_the_cell": {"Hf": 24, "O": 66, "Si": 9}, "density_g_per_cm3": 6.865, "youngs_modulus_gpa": 82.203, "mean_coordination": 5.606, "mean_bond_length_angstrom": 2.007, "formation_energy_ev_per_atom": -3.472, "static_dielectric_constant": 11.014, "refractive_index": 1.855, "tauc_gap_ev": 5.944, "bulk_modulus_gpa": 82.114, "shear_modulus_gpa": 30.83, "electronic_dielectric_constant": 3.359, "hse06_gap_between_levels_at_gamma_ev": 5.751, "failures": [], "structure_from_the_learned_potential": {"cubic_cell_side_angstrom": 11.089, "positions_angstrom": {"Hf": [[2.569, 4.571, 10.599], [5.101, 3.13, 0.832], [0.492, 3.77, 7.468], [2.77, 6.578, 8.038], [0.431, 2.936, 4.153], [9.543, 6.044, 9.067], [6.453, 3.772, 9.099], [6.555, 9.889, 4.683], [7.732, 5.268, 0.57], [9.836, 6.81, 5.782], [2.916, 9.327, 5.945], [1.955, 5.787, 4.883], [7.143, 6.15, 3.852], [5.769, 1.415, 7.14], [9.748, 8.568, 2.887], [8.084, 1.094, 10.111], [2.966, 8.09, 10.789], [5.865, 2.277, 3.991], [9.184, 9.403, 7.623], [5.257, 4.519, 6.223], [7.815, 8.926, 10.644], [6.456, 7.363, 7.336], [10.836, 5.322, 1.753], [11.035, 8.122, 11.002]], "O": [[5.033, 10.87, 7.985], [4.973, 3.15, 7.899], [8.047, 2.661, 4.272], [9.991, 3.523, 2.934], [8.2, 10.398, 9.248], [4.234, 8.286, 7.677], [3.643, 6.267, 9.856], [6.102, 6.533, 5.582], [10.346, 10.986, 7.616], [6.317, 8.651, 9.018], [4.106, 7.474, 1.473], [8.163, 4.678, 9.486], [0.419, 0.807, 5.403], [2.158, 10.152, 4.337], [7.256, 3.51, 1.987], [8.136, 9.894, 3.05], [9.906, 1.79, 10.481], [8.59, 5.171, 5.044], [10.345, 8.615, 6.28], [6.327, 6.197, 1.918], [1.913, 10.548, 7.125], [9.796, 8.311, 9.3], [1.598, 7.711, 9.303], [1.442, 3.932, 5.634], [4.604, 2.347, 2.538], [3.674, 2.99, 10.565], [0.952, 1.89, 7.726], [1.976, 6.212, 0.933], [8.403, 7.028, 7.538], [5.99, 4.393, 4.265], [8.849, 5.91, 2.24], [1.937, 4.757, 8.593], [1.066, 1.351, 3.151], [4.744, 2.514, 5.586], [4.742, 9.642, 5.286], [1.53, 9.106, 0.486], [2.115, 7.491, 6.186], [6.061, 8.126, 3.405], [5.899, 5.56, 7.996], [10.475, 3.959, 9.156], [9.463, 4.072, 0.568], [3.276, 6.263, 3.522], [7.523, 10.886, 0.554], [8.596, 7.623, 4.298], [10.037, 3.193, 5.912], [10.84, 10.062, 3.454], [7.266, 3.556, 6.605], [9.433, 9.016, 0.846], [4.043, 9.532, 10.047], [6.589, 0.702, 5.464], [3.48, 5.423, 6.382], [5.962, 4.699, 10.844], [1.159, 4.538, 3.142], [10.669, 5.709, 7.323], [10.712, 6.151, 10.74], [7.41, 9.219, 6.418], [8.736, 1.308, 2.167], [3.849, 4.733, 1.334], [6.331, 0.405, 2.992], [11.015, 7.352, 1.905], [8.056, 6.915, 10.577], [6.515, 2.248, 10.702], [0.802, 3.72, 0.255], [6.269, 8.659, 0.772], [7.297, 1.82, 8.402], [0.168, 6.554, 4.489]], "Si": [[8.498, 3.631, 5.573], [0.645, 0.466, 7.032], [5.705, 7.712, 1.889], [4.905, 9.445, 8.714], [0.881, 11.065, 4.007], [7.664, 0.064, 2.149], [3.261, 6.083, 1.947], [8.55, 2.826, 2.68], [10.474, 3.284, 10.632]]}}, "structure_relaxed_by_dft": {"cubic_cell_side_angstrom": 11.059, "positions_angstrom": {"Hf": [[2.554, 4.565, 10.568], [5.057, 3.095, 0.816], [0.49, 3.751, 7.453], [2.732, 6.562, 8.021], [0.459, 2.922, 4.14], [9.52, 6.033, 9.05], [6.436, 3.76, 9.065], [6.556, 9.866, 4.662], [7.697, 5.246, 0.567], [9.803, 6.778, 5.772], [2.914, 9.289, 5.919], [1.95, 5.769, 4.872], [7.124, 6.134, 3.825], [5.724, 1.427, 7.1], [9.721, 8.524, 2.89], [8.058, 1.086, 10.069], [2.966, 8.092, 10.771], [5.842, 2.281, 3.968], [9.164, 9.373, 7.593], [5.245, 4.524, 6.202], [7.806, 8.9, 10.603], [6.434, 7.353, 7.308], [10.821, 5.312, 1.759], [11.02, 8.1, 10.984]], "O": [[5.013, 10.839, 7.935], [4.943, 3.166, 7.871], [8.035, 2.638, 4.264], [9.977, 3.531, 2.956], [8.187, 10.367, 9.204], [4.21, 8.262, 7.652], [3.631, 6.271, 9.827], [6.079, 6.518, 5.561], [10.311, 10.968, 7.568], [6.296, 8.634, 8.989], [4.083, 7.457, 1.466], [8.145, 4.658, 9.486], [0.455, 0.822, 5.377], [2.177, 10.125, 4.31], [7.229, 3.511, 2.01], [8.125, 9.866, 3.04], [9.88, 1.773, 10.446], [8.559, 5.149, 5.043], [10.332, 8.585, 6.252], [6.296, 6.18, 1.896], [1.919, 10.507, 7.106], [9.764, 8.287, 9.289], [1.563, 7.685, 9.311], [1.446, 3.92, 5.629], [4.558, 2.332, 2.536], [3.638, 2.969, 10.519], [0.968, 1.881, 7.722], [1.961, 6.185, 0.931], [8.389, 7.017, 7.519], [5.981, 4.383, 4.248], [8.815, 5.911, 2.245], [1.926, 4.743, 8.579], [1.068, 1.345, 3.106], [4.708, 2.52, 5.561], [4.748, 9.588, 5.267], [1.535, 9.094, 0.519], [2.08, 7.466, 6.169], [6.047, 8.108, 3.389], [5.903, 5.549, 7.973], [10.446, 3.953, 9.142], [9.426, 4.038, 0.596], [3.279, 6.255, 3.521], [7.519, 10.849, 0.54], [8.552, 7.606, 4.308], [10.017, 3.182, 5.916], [10.811, 10.027, 3.454], [7.232, 3.528, 6.588], [9.401, 8.969, 0.858], [4.028, 9.536, 10.021], [6.562, 0.71, 5.437], [3.465, 5.418, 6.372], [5.93, 4.669, 10.814], [1.196, 4.524, 3.133], [10.661, 5.7, 7.309], [10.669, 6.121, 10.733], [7.403, 9.199, 6.399], [8.736, 1.313, 2.149], [3.845, 4.717, 1.328], [6.327, 0.42, 2.967], [11.004, 7.331, 1.908], [8.031, 6.889, 10.544], [6.513, 2.235, 10.696], [0.796, 3.716, 0.273], [6.249, 8.641, 0.753], [7.244, 1.813, 8.38], [0.149, 6.516, 4.451]], "Si": [[8.476, 3.603, 5.563], [0.657, 0.467, 7.01], [5.682, 7.7, 1.873], [4.881, 9.426, 8.683], [0.895, 11.034, 3.974], [7.662, 0.07, 2.132], [3.249, 6.062, 1.946], [8.542, 2.827, 2.672], [10.441, 3.267, 10.617]]}}, "run_times": ["melt and quench on the learned potential PET-MAD-S 1.6, 6 runs (99 to 102 atoms): 7,144 to 7,754 s each on 4 vCPUs (AMD EPYC).", "r²SCAN+rVV10 relaxation in VASP, 6 runs (99 to 102 atoms): 292 to 1,944 s each on 16 vCPUs (AMD EPYC, Intel Xeon).", "r²SCAN response to a field in VASP, 4 runs (99 to 102 atoms): 719 to 2,173 s each on 16 vCPUs (AMD EPYC, Intel Xeon).", "r²SCAN+rVV10 force constants in VASP, 4 runs (99 to 102 atoms): 537 to 829 s each on 16 vCPUs (AMD EPYC, Intel Xeon).", "r²SCAN+rVV10 elastic constants in VASP, 6 runs (99 to 102 atoms): 877 to 1,887 s each on 16 vCPUs (AMD EPYC, Intel Xeon).", "HSE06 levels in VASP, 4 runs (99 to 102 atoms): 152 to 335 s each on 16 vCPUs (AMD EPYC, Intel Xeon).", "r²SCAN optical spectrum in VASP, 4 runs (99 to 102 atoms): 516 to 755 s each on 16 vCPUs (AMD EPYC, Intel Xeon).", "r²SCAN response to a field in VASP (again, by damped steps, as the Born charges had missed their sum rule) (102 atoms): 1,377 s on 16 vCPUs (Intel Xeon)."]}